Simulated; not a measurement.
{"formula": "Nb3Sn", "space_group": "Pm-3n", "property": "the elastic constants, and the bulk, shear and Young's moduli, in a hybrid", "method": {"name": "small strains in a hybrid, starting from the crystal as relaxed in r²SCAN0", "program": "dft", "run_in": "r²SCAN0", "in_general": "The crystal is strained slightly along each independent direction, in the hybrid that relaxed it and its own magnetic order. Each cell's atoms are relaxed on a coarse k-mesh, and r²SCAN's change of stress on a fine one corrects for that, except in a magnetic or correlated insulator, or where a strain nearly closes r²SCAN's gap. The moduli are Hill's means at 0 K. The DFT code relaxes the crystal and each strained cell's atoms, and gives the stresses. Our own scripts combine them and fit the constants."}, "caution": "Some of these results are doubtful; see the notes after them.", "values": {"bulk_modulus_in_GPa": null, "shear_modulus_in_GPa": null, "Young's_modulus_in_GPa": null}, "structure": {"cell": {"a": 5.278}, "sites": [["Nb", "6c", 0.25, 0, 0.5], ["Sn", "2a", 0, 0, 0]], "relaxed_in": "r²SCAN0", "starting_structure": "a measured one from the Crystallography Open Database"}, "notes_on_the_results": {"notes": ["There are no reliable elastic constants in r²SCAN0. A strained cell lies 5.0 meV per atom higher than it would if its stress were linear in the strain, so the stresses give no reliable elastic constants. That can happen where a strain lets an open shell's orbitals or spins settle into another state, or where the crystal is near an instability.", "A linear fit to the stresses all the same gives, in GPa, C₁₁ = 124, C₁₂ = 208, C₄₄ = 44.2 (atoms relaxed under strains of about 2%). By those the crystal would be mechanically unstable. These numbers may be far off, and don't count as results."]}, "run_times": {"this_calculation": ["r²SCAN relaxation in a fixed cell for the elastic constants, 5 runs (8 atoms, 13×13×13 k-mesh, spin-polarised): from 25 s (1 step) to 7.6 min (6 steps) on 16 vCPUs, summing to 28 min.", "r²SCAN0 relaxation in a fixed cell for the elastic constants, 5 runs (8 atoms, 54 k-points, spin-polarised): from 1.9 min (1 step) to 16 min (7 steps) on 16 vCPUs, summing to 54 min.", "r²SCAN single point for the elastic constants, 6 runs (8 atoms, spin-polarised): from 7 s (54 k-points) to 20 s (5×5×5 k-mesh) on 4 vCPUs (Intel Xeon), summing to 77 s.", "r²SCAN single point for the elastic constants, 3 runs (8 atoms, 13×13×13 k-mesh, spin-polarised): 37 to 72 s each on 16 vCPUs, summing to 2.9 min.", "r²SCAN0 single point for the elastic constants, 2 runs (8 atoms, 5×5×5 k-mesh, spin-polarised): 2.9 to 3.8 min each on 16 vCPUs (Intel Xeon).", "Together these used 24 vCPU-hours."]}}